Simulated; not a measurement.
{"formula": "SrMoO3", "space_group": "C2/m", "property": "magnetic ground state among collinear orders", "method": {"name": "r²SCAN+U (U = 2.7 eV on Mo)", "program": "dft", "known_error": "On oxides and halides with a U in our tests, it told rightly whether a magnet has a net moment or is an antiferromagnet in 158 of 184, missed measured ordered moments by 0.3 μB on average, and gave an order to 10 of 11 that really have none."}, "notes": ["The moments are spins alone, and a site's is that within a sphere whose radius is about 0.4 of its atom's shortest bond. That holds only a third to three quarters of a 4d or 5d ion's spin.", "A label such as O1 counts that element's sites, in the structure's order.", "The gap in r²SCAN+U may be too narrow, but a U on Mo or W can also open a gap in a crystal that is really a metal.", "With a U, an order of the d orbitals can distort a crystal far more than it really does."], "caution": "Some of these results are doubtful; see the notes after them.", "values": {"magnetic_order": "antiferromagnetic", "kind_of_order_is_decided_in_this_method": true, "net_moment_μB_per_formula_unit": 0.0, "site_moments_μB": {"Mo": [1.03, -1.03], "O1": [0.04, -0.04]}, "list_of_orders": [{"order": "spins opposed in none of the Mo–Mo pairs at 3.98 Å and all at 4.07 Å", "energy_meV_per_magnetic_atom": -80}, {"order": "spins opposed in half of the Mo–Mo pairs at 3.98 Å and half at 4.07 Å", "energy_meV_per_magnetic_atom": -32}, {"order": "parallel spins", "energy_meV_per_magnetic_atom": 0}, {"order": "the ground state's order (spins opposed in half of the Mo–Mo pairs at 3.98 Å and all at 4.07 Å)", "energy_meV_per_magnetic_atom": 34}, {"order": "spins opposed in all of the Mo–Mo pairs at 3.98 Å and all at 4.07 Å", "energy_meV_per_magnetic_atom": 192}]}, "structure": {"cell": {"a": 7.875, "b": 8.085, "c": 5.596, "beta": 133.93}, "sites": [["Sr", "4i", 0.2489, 0, 0.4987], ["Mo", "4e", 0.25, 0.25, 0], ["O", "4g", 0, 0.2219, 0], ["O", "4h", 0, 0.2145, 0.5], ["O", "4i", 0.3063, 0, 0.0577]], "relaxed_in": "r²SCAN+U (U = 2.7 eV on Mo)", "starting_structure": "a calculated one from the Materials Project"}, "measured": ["Measurements find no magnetic order (for the crystal whose published structure has space group Imma; quoted by Bakradze and Kuzmin, Materials, 2022)."], "ground_state": {"method": "r²SCAN+U", "program": "dft", "energy_above_hull_meV_per_atom": 9}, "notes_on_the_results": {"notes": ["By their coarse meshes of k-points, the list's energies can be several meV off.", "The crystal's relaxation began in space group Imma with 10 atoms in the primitive cell, and didn't keep that symmetry.", "The crystal lies 9 meV per atom above another structure of this formula, one from the Materials Project in space group P-1.", "Spins are parallel out to 3.94 Å, and opposed in all of the Mo–Mo pairs at 4.04 Å and in all at 5.60 Å. The pairs that O bridges at over 140° are Mo–O–Mo at 3.94 Å (167°), all parallel; and Mo–O–Mo at 4.04 Å (162 to 164°), all opposed.", "This is the lowest state found from eight collinear starts. The list's distances and energies, per Mo, are from rougher runs with fewer k-points, on the structure relaxed from parallel spins. With the two compared states relaxed and with the full k-points, this state lies 104 meV per Mo below parallel spins. The order that is lowest in the list was relaxed too, and ended clearly higher. The list leaves out further states, from +60 up. In the list, the states at 0 and +192 are metals.", "This order ends lower than in the list, after a relaxation that strains the crystal by up to 1.3% and shifts atoms by up to 0.08 Å.", "The electrons with a U may settle in several states, and this is the lowest that a search found in this cell. The orbitals with a U have less symmetry than the starting structure, and the atoms were free to follow."]}}